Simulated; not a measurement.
{"formula": "CaGaSb", "space_group": "Pnma", "property": "band gap under pressure", "method": {"name": "r²SCAN+rVV10, from cells of slightly less and more volume with the shape and atoms relaxed, at 0 K", "program": "dft", "known_error": "In our tests of r²SCAN on nine mostly stiff crystals without moments, the gap's dE/d ln V was on average 1.0 eV from the measured one and its dE/dP 7 meV per GPa, though a soft crystal's error per GPa can be many times that."}, "notes": ["The slopes leave out spin–orbit coupling, which can change them."], "caution": "Some of these results are doubtful; see the notes after them.", "values": {"gap_slope_with_pressure_meV_per_GPa": 0.9, "gap_slope_with_log_volume_eV": -0.04, "least_direct_gap_slope_with_log_volume_eV": 0.08, "hydrostatic_bulk_modulus_GPa": 44.3}, "structure": {"cell": {"a": 11.634, "b": 4.244, "c": 6.723}, "sites": [["Ca", "4c", 0.0723, 0.25, 0.254], ["Ga", "4c", 0.1296, 0.25, 0.705], ["Sb", "4c", 0.3213, 0.25, 0.4513]], "relaxed_in": "r²SCAN+rVV10", "starting_structure": "a calculated one from the Alexandria database"}, "ground_state": {"method": "r²SCAN+rVV10", "program": "dft", "energy_above_hull_meV_per_atom": 124, "band_gap_eV": 0.32, "band_gap_with_spin_orbit_eV": 0.3, "magnetic_order": "none"}, "notes_on_the_results": {"notes": ["With 1% less and more volume (steps of 0.01 in ln V), and the shape and atoms relaxed, the pressure changes by +0.45 and −0.43 GPa, which is a bulk modulus of 44.3 GPa. Each 1% of volume changes a by 0.31%, b by 0.36% and c by 0.33%.", "The r²SCAN+rVV10 gap changes by 0 meV when squeezed and by 0 meV when stretched, so dE/d ln V is −0.04 eV and dE/dP is 0.9 meV per GPa.", "The least direct gap changes by −2 meV when squeezed and by 0 meV when stretched, so its dE/d ln V is 0.08 eV and its dE/dP is −1.8 meV per GPa. The two sides differ, so that slope is rough.", "A slope of under 1 eV in the volume is within the method's error, so even its sign is unsure.", "The remaining notes are on the crystal's structure and ground state.", "The crystal lies 124 meV per atom above another structure of this formula, one from Alexandria in space group Cmcm.", "In r²SCAN+rVV10, a gap as narrow as this crystal's is often half the real one, or less."]}, "run_times": {"this_property": ["r²SCAN+rVV10 relaxation in a fixed cell, 6 runs (12 atoms, 120 k-points): from 9 s (1 step) to 26 s (2 steps) on 16 vCPUs (Intel Xeon), summing to 2.0 min.", "r²SCAN+rVV10 single point with band energies, 3 runs (12 atoms, 72 k-points, bands at 43 k-points): 7 to 21 s each on 16 vCPUs, summing to 36 s.", "Together these used 42 vCPU-minutes."]}}